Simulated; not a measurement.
{"formula": "C16H10F2O3", "space_group": "P-1", "property": "relaxed structure and formation energy", "method": {"name": "r²SCAN+rVV10", "program": "dft", "known_error": "On molecular and organic crystals with hydrogen in our tests, none with a Hubbard U, it put 14 formation energies 0.1 eV per atom below their measured enthalpies, and made volumes 5% too small, on average. Its competing phases and elements may have used any of our builds. Put on one zero, their energies agreed within 0.13 meV per atom in nine of ten, but about one magnetic run in fifty ended in another state."}, "notes": ["The hull is built from a list of measured and predicted phases of these elements, in the same method. Most of those were relaxed by a learned potential and then loosely by DFT, which in a few left the potential's cell as it was.", "The formation energy leaves out zero-point energy, which matters with so much hydrogen.", "The cohesive energy is relative to free atoms, and not to free molecules.", "An organic compound can lie far above the hull and still keep, since its bonds change only over high barriers.", "The groups are judged by their atoms' distances, and leave out bonds to metals.", "A label such as C1 counts that element's sites, in the structure's order.", "The formation energy is relative to graphite, H₂ molecules, O₂ molecules and F₂ molecules.", "Our list of phases has no other structure of this formula, so none was compared.", "In a crystal of molecules, the gap in r²SCAN+rVV10 was typically 35 to 45% narrower than by G₀W₀ in our tests."], "values": {"formation_energy_eV_per_atom": -0.259, "energy_above_hull_meV_per_atom": 305, "cohesive_energy_eV_per_atom": 5.32, "band_gap_eV": 2.41, "gap_is_direct": false, "least_direct_gap_eV": 2.47, "density_g_per_cm3": 1.67, "volume_Å3_per_atom": 9.25, "magnetic_order": "none", "covalent_groups_of_non_metals_per_formula_unit": {"C16H10F2O3": 1}, "dimensions_of_bonding": 0, "is_polar": false, "nearest_neighbours_Å": {"C–H": 1.08, "C–O": 1.24, "C–F": 1.34, "C–C": 1.36}, "neighbours": {"C1, C4, C5, C8, C9, C10 and C13": "1 H at 1.08 to 1.09 Å and 2 C at 1.38 to 1.40 Å (C–C–C 119 to 121°)", "C2 and C12": "3 C at 1.40 to 1.47 Å", "C3, C7, C11 and C15": "1 O at 1.24 to 1.36 Å and 2 C at 1.36 to 1.47 Å", "C6 and C16": "1 F at 1.34 to 1.35 Å and 2 C at 1.36 to 1.44 Å", "C14": "3 H at 1.09 Å and 1 O at 1.44 Å", "H1, H2, H3, H4, H5, H6, H7, H8, H9 and H10": "1 C at 1.08 to 1.09 Å", "O1 and O3": "2 C at 1.35 to 1.44 Å (114 to 121° apart)", "O2": "1 C at 1.24 Å", "F1 and F2": "1 C at 1.34 to 1.35 Å"}, "lowest_mixture_of_other_formulas": [{"formula": "C", "share_of_atoms": 0.5}, {"formula": "(H3O)F", "space_group": "Pnma", "share_of_atoms": 0.323, "formation_energy_eV_per_atom": -1.363, "structure_is_from": "the Materials Project"}, {"formula": "H2O", "space_group": "R-3", "share_of_atoms": 0.097, "formation_energy_eV_per_atom": -1.067, "structure_is_from": "the Materials Project"}, {"formula": "CH4", "space_group": "I-43m", "share_of_atoms": 0.081, "formation_energy_eV_per_atom": -0.258, "structure_is_from": "the Materials Project"}], "energy_above_that_mixture_meV_per_atom": 305}, "structure": {"cell": {"a": 6.867, "b": 8.427, "c": 10.227, "alpha": 92.78, "beta": 103.32, "gamma": 93.83}, "sites": [["C", "2i", 0.0013, 0.3075, 0.0694], ["C", "2i", 0.0186, 0.785, 0.8234], ["C", "2i", 0.0903, 0.2692, 0.3127], ["C", "2i", 0.1076, 0.7385, 0.0601], ["C", "2i", 0.1456, 0.9254, 0.8487], ["C", "2i", 0.1662, 0.1783, 0.4158], ["C", "2i", 0.2168, 0.5017, 0.454], ["C", "2i", 0.234, 0.6674, 0.4593], ["C", "2i", 0.2359, 0.8773, 0.085], ["C", "2i", 0.2521, 0.9706, 0.9791], ["C", "2i", 0.2754, 0.2391, 0.5484], ["C", "2i", 0.2967, 0.4141, 0.5646], ["C", "2i", 0.3364, 0.7513, 0.5771], ["C", "2i", 0.3653, 0.3739, 0.8765], ["C", "2i", 0.4024, 0.5016, 0.6846], ["C", "2i", 0.419, 0.6667, 0.6866], ["H", "2i", 0.1049, 0.4133, 0.0886], ["H", "2i", 0.0932, 0.6657, 0.1423], ["H", "2i", 0.166, 0.9963, 0.7666], ["H", "2i", 0.1692, 0.7284, 0.3708], ["H", "2i", 0.2605, 0.2777, 0.8206], ["H", "2i", 0.2844, 0.4713, 0.9072], ["H", "2i", 0.3243, 0.9112, 0.186], ["H", "2i", 0.3511, 0.0786, 0.998], ["H", "2i", 0.3523, 0.8808, 0.5856], ["H", "2i", 0.4609, 0.3293, 0.9648], ["O", "2i", 0.1166, 0.4298, 0.3326], ["O", "2i", 0.3437, 0.1484, 0.6359], ["O", "2i", 0.4971, 0.4324, 0.7959], ["F", "2i", 0.1461, 0.0189, 0.3949], ["F", "2i", 0.4771, 0.2519, 0.1995]], "relaxed_in": "r²SCAN+rVV10", "before_relaxation": {"source": "a measured one from the Crystallography Open Database", "space_group": "P-1", "cell": {"a": 7.075, "b": 8.499, "c": 10.459, "alpha": 92.78, "beta": 104.83, "gamma": 93.96}, "sites": [["C", "2i", 0.0016, 0.3056, 0.0706], ["C", "2i", 0.0182, 0.7853, 0.8249], ["C", "2i", 0.0921, 0.2679, 0.3113], ["C", "2i", 0.1069, 0.7399, 0.0574], ["C", "2i", 0.1448, 0.9229, 0.8512], ["C", "2i", 0.1686, 0.1785, 0.4113], ["C", "2i", 0.216, 0.4986, 0.453], ["C", "2i", 0.2323, 0.663, 0.4594], ["C", "2i", 0.234, 0.8762, 0.0836], ["C", "2i", 0.2508, 0.9681, 0.9803], ["C", "2i", 0.2753, 0.2376, 0.5441], ["C", "2i", 0.2959, 0.4117, 0.5613], ["C", "2i", 0.3321, 0.7453, 0.5769], ["C", "2i", 0.362, 0.3741, 0.8694], ["C", "2i", 0.3986, 0.4983, 0.6809], ["C", "2i", 0.4134, 0.6609, 0.6845], ["H", "2i", 0.0894, 0.3985, 0.0875], ["H", "2i", 0.0942, 0.6772, 0.128], ["H", "2i", 0.1586, 0.9856, 0.7808], ["H", "2i", 0.1754, 0.7178, 0.3839], ["H", "2i", 0.2634, 0.2932, 0.817], ["H", "2i", 0.2963, 0.4636, 0.8951], ["H", "2i", 0.3091, 0.9064, 0.1715], ["H", "2i", 0.3355, 0.0627, 0.9982], ["H", "2i", 0.3448, 0.8576, 0.5838], ["H", "2i", 0.438, 0.3292, 0.9491], ["O", "2i", 0.1158, 0.4282, 0.3314], ["O", "2i", 0.3402, 0.1479, 0.6302], ["O", "2i", 0.4914, 0.4273, 0.7913], ["F", "2i", 0.1504, 0.0198, 0.3895], ["F", "2i", 0.4854, 0.2582, 0.2012]]}}, "measured": ["Measured at 153 K: a = 7.075 Å, b = 8.499 Å, c = 10.459 Å, α = 92.78°, β = 104.83° and γ = 93.96° (Wang et al., Organic & biomolecular chemistry, 2018; COD 7156158). The relaxed volume is 5.2% smaller. In the measured cell, the relaxed fractional coordinates put every atom but H within 0.08 Å of its measured place, and every H within 0.20 Å. A measured place of H is often rough, above all where it was found with X-rays, which hardly see H and put it too near the atom that it is bonded to."], "notes_on_the_results": {"notes": ["DFT reaches this structure both by itself and after a learned potential has taken the relaxation's first steps. No distortion of lower symmetry was looked for, except any that an order of spins or orbitals brings, so the crystal may be unstable against one.", "Its volume ends 5% smaller than in the measured structure from which it began. The calculation leaves out thermal and zero-point expansion.", "The strongest bonds, judged by their lengths, form separate C₁₆H₁₀O₃F₂ groups, and the shortest contact between those is H–H at 2.18 Å. Between atoms other than H it is C–F at 3.13 Å.", "No moments survive from a start with parallel spins.", "The band gap is indirect, from the zone-boundary point k = (0.5, 0, −0.5) to the zone-boundary point k = (−0.5, 0.5, 0.5). The least direct gap lies at the zone-boundary point k = (0.5, 0, −0.5). Here k is in the reciprocal axes of the conventional cell."]}, "run_times": {"relaxation_and_ground_state": ["The learned potential PET-MAD, first guess at the structure, which DFT may not use (62 atoms): 29 s on 4 vCPUs (Intel Xeon).", "r²SCAN+rVV10 single point, 2 runs (62 atoms, 18 k-points, spin-polarised): 17 to 18 s each on 16 vCPUs (Intel Xeon).", "r²SCAN+rVV10 relaxation, 5 runs (62 atoms): from 8 s (20 k-points, 2 steps) to 46 s (18 k-points, 14 steps) on 16 vCPUs, summing to 2.0 min.", "r²SCAN+rVV10 single point with band energies, 2 runs (62 atoms, 20 k-points): 24 s (bands at 54 k-points) and 38 s (bands at 82 k-points) on 16 vCPUs (Intel Xeon).", "Together these used 60 vCPU-minutes."]}}